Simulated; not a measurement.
{"formula": "BaPtSi", "space_group": "P2_13", "property": "optical response and colour of a metal", "method": {"name": "r²SCAN", "program": "dft", "known_error": "In our tests on 21 metals, its reflectance near 633 nm missed the measured one by 4 percentage points in the median, but by 19 to 28 in copper, TiN and AuAl₂, and in an earlier test by 38 in VN."}, "notes": ["The spectrum is that of independent particles, without local fields or spin–orbit coupling. The free electrons' damping isn't calculated, but taken as 0.1 eV. The transitions between bands are smeared by 0.1 eV, and their lifetimes, which would smooth peaks and dips, are left out.", "A reflectance is a flat surface's at normal incidence, and the colour is that of its mirror reflection in daylight. They and ε are means over polarisations. The film is free-standing and has that mean ε, and the sunlight is AM1.5G. The sphere is far smaller than the wavelength, and a value for a range is a mean over photon energy. The dip is the lowest clear local minimum from 390 to 750 nm, and its place is only rough.", "The lowest plasmon is taken as the first energy at which ε₁ rises through zero with an ε₂ under 2, or under 5 if that zero is sharp. The strongest peak of energy loss can lie far higher. Over 8 eV ε₁ often grazes zero, so the plasmon can be many eV wide, and another zero could have counted. Its energy hasn't been tested against measurement."], "structure": {"cell": {"a": 6.677}, "sites": [["Ba", "4a", 0.3635, 0.3635, 0.3635], ["Pt", "4a", 0.0945, 0.0945, 0.0945], ["Si", "4a", 0.6531, 0.6531, 0.6531]], "relaxed_in": "r²SCAN", "starting_structure": "a calculated one from the Materials Project"}, "values": {"unscreened_plasma_energy_of_free_electrons_eV": 2.46, "lowest_plasmon_eV": 12.31, "interband_onset_eV": null, "reflectance_percent": {"450 nm": 48, "550 nm": 47, "633 nm": 42, "650 nm": 42}, "permittivity_at_633_nm": {"ε1": 6.6, "ε2": 14}, "dip_in_reflectance": {"wavelength_nm": 650, "reflectance_percent": 42}, "interband_ε2": {"0.5 eV": 18, "0.75 eV": 16, "1 eV": 18, "1.25 eV": 20, "1.5 eV": 19, "2 eV": 14, "3 eV": 12, "5 eV": 5.8}, "colour_CIELAB": {"L*": 73, "a*": -1, "b*": -2, "C*": 2}, "sunlight_absorbed_by_an_opaque_piece_percent": 53, "daylight_through_a_10_nm_film_percent": 29, "absorption_of_a_small_sphere_in_water_um2_per_um3": {"400 to 700 nm": 16, "700 to 1350 nm": 5.7}, "mean_interband_ε2_from_800_to_2500_nm": 18}, "ground_state": {"method": "r²SCAN", "program": "dft", "energy_above_hull_meV_per_atom": 0, "magnetic_order": "none"}, "notes_on_the_results": {"notes": ["The mean ε₁ first rises through zero at 0.51 eV, but with an ε₂ of 22 that is too damped to count as a plasmon. The lowest zero that is sharp, or has little loss, is the plasmon at 12.31 eV.", "Up to 8 eV, the mean ε₂ of the transitions between bands has local peaks of 22 at 1.4 eV and 8.8 at 4.2 eV. It is already over 1 at 0.3 eV, the lowest energy that is looked at, so no onset is given. A clear window, in which it stays under 1 just above the plasmon, is looked for only where the plasmon lies under 5 eV.", "Between 0.5 and 5 eV, a small sphere of it in water absorbs with its most prominent peak at 3.64 eV, where its cross-section for each volume is 46 μm² per μm³ and ε is −0.44 + 7.1i. By 5 eV that cross-section has risen further, to 74. The sphere's plasmon needs ε₁ near −3.5 and a small ε₂."]}, "run_times": {"this_property": ["r²SCAN single point with independent-particle optics (12 atoms, 250 k-points, 123 empty bands): 15 min on 4 vCPUs (AMD EPYC)."]}}